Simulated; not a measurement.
{"formula": "Be5Te3Se2", "space_group": "I-4m2", "property": "dielectric response", "method": {"name": "r²SCAN perturbation theory, at 0 K", "program": "dft", "known_error": "In our tests against measurements, in r²SCAN, electronic permittivities of main-group and closed-shell compounds were typically 4% too high (65 crystals), and static ones under 20 were 4% off (85, mostly measured at room temperature)."}, "notes": ["The indices and the reflectance, at normal incidence, hold well below the gap and above the vibrations, and the polarisability is by Clausius and Mossotti's relation. A single permittivity is a mean over directions, and the single index and the reflectance follow from the mean electronic permittivity. The principal indices are listed lowest first, and the birefringence is their spread.", "Tensors have x along a and y in the plane of a and b, and a Born tensor is that of the atom at its site's listed position, with a row for each direction of the field. An element's sites are numbered in the structure's order.", "The listed frequencies are harmonic, at Γ and transverse, with each degenerate set given once. Stability away from Γ wasn't calculated.", "The static permittivity is for a cell that keeps its shape, so it leaves out any part from a piezoelectric strain.", "The values leave out spin–orbit coupling.", "The remaining notes are on the crystal's structure and ground state.", "The gap in r²SCAN is typically 20 to 30% too narrow, by our tests.", "With spin–orbit coupling a gap in r²SCAN is usually too narrow, so it needn't be nearer the real one than the gap without."], "caution": "Some of these results are doubtful; see the notes after them.", "values": {"static_permittivity": 8.12, "electronic_permittivity": 6.42, "ionic_permittivity": 1.7, "refractive_index": 2.53, "principal_refractive_indices": [2.53, 2.536, 2.536], "birefringence": 0.006, "reflectance_below_the_gap": 0.188, "electronic_polarisability_Å3_per_formula_unit": 31.3, "static_permittivity_tensor": [[8.19, 0, 0], [0, 8.19, 0], [0, 0, 8.0]], "electronic_permittivity_tensor": [[6.43, 0, 0], [0, 6.43, 0], [0, 0, 6.4]], "born_charges_e": [{"site": "Be1", "mean": 1.84, "tensor": [[1.88, 0, 0], [0, 1.88, 0], [0, 0, 1.76]]}, {"site": "Be2", "mean": 1.31, "tensor": [[1.27, 0, 0], [0, 1.3, 0], [0, 0, 1.37]]}, {"site": "Be3", "mean": 1.59, "tensor": [[1.51, 0, 0], [0, 1.66, 0], [0, 0, 1.59]]}, {"site": "Te1", "mean": -1.3, "tensor": [[-1.27, 0, 0], [0, -1.27, 0], [0, 0, -1.36]]}, {"site": "Te2", "mean": -1.32, "tensor": [[-1.22, 0, 0], [0, -1.31, 0], [0, 0, -1.43]]}, {"site": "Se", "mean": -1.85, "tensor": [[-1.89, 0, 0], [0, -1.93, 0], [0, 0, -1.74]]}], "infrared_active_frequencies_cm-1": [72, 77, 103, 114, 133, 164, 386, 408, 445, 461, 468, 479, 534, 553], "permittivity_that_each_adds": [0.01, 0.0, 0.0, 0.0, 0.0, 0.0, 0.01, 0.48, 0.02, 0.0, 0.53, 0.64, 0.0, 0.0], "other_optical_frequencies_cm-1": [105, 187, 534, 561], "highest_polar_longitudinal_frequency_cm-1": 553}, "structure": {"cell": {"a": 3.871, "c": 27.197}, "sites": [["Be", "2a", 0, 0, 0], ["Be", "4e", 0, 0, 0.1968], ["Be", "4e", 0, 0, 0.4098], ["Te", "2c", 0, 0.5, 0.25], ["Te", "4f", 0, 0.5, 0.6437], ["Se", "4f", 0, 0.5, 0.0451]], "relaxed_in": "r²SCAN", "starting_structure": "a calculated one, made by putting other elements into a structure from the Materials Project or the Crystallography Open Database and relaxing it with the learned potential PET-OMat"}, "ground_state": {"method": "r²SCAN", "program": "dft", "energy_above_hull_meV_per_atom": 34, "magnetic_order": "none"}, "notes_on_the_results": {"notes": ["The k-mesh may be coarse for the vibrations. It wasn't refined further, since a small error in their forces would change the static permittivity by under 4%.", "Of the 1.70 that the ions add to the mean permittivity, 0.64 comes from the vibration at 479 cm⁻¹ (kinetic energy 94% Be), 0.53 from that at 468 cm⁻¹ (92% Be) and 0.48 from that at 408 cm⁻¹ (91% Be). The polar vibrations' mean frequency, weighted by what each adds and taken over inverse squares, is 451 cm⁻¹. That leaves out those under 408 cm⁻¹, which together add only 0.02.", "The lowest optical vibration's kinetic energy is 86% Te, and the highest one's 99% Be."]}, "run_times": {"this_property": ["r²SCAN DFPT Γ-point phonons, permittivity and Born charges with their ground state (10 atoms, 81 k-points, further k-points of its own for the field's response): 34 s on 16 vCPUs (AMD EPYC)."]}}